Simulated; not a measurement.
{"material": "amorphous Ti₅₆Ge₃₁Al₇La₆ oxide", "family": "optical oxide films and glasses", "design": {"base": "Ti", "second": "Ge", "second_percent": 31, "third": "Al", "third_percent": 7, "fourth": "La", "fourth_percent": 6}, "nominal_atomic_percent": {"Al": 2.39, "Ge": 10.56, "La": 2.04, "O": 65.93, "Ti": 19.08}, "method": "One cell of this glass, which learned potentials quenched from the melt and DFT then relaxed. One cell's values scatter about the glass's. Springs kept the hot anions from pairing. So fast a quench leaves more disorder than a real glass has, and the composition may really crystallise or unmix. VASP then calculated the cells in r²SCAN+rVV10 at one k-point, without spin. A cell counts as relaxed if no force is over 0.15 eV/Å. A learned potential proposes how the ions follow a strain or a field, and directions in which it slides are pinned. That can leave one cell's modulus a fifth too high. The moduli are Voigt's averages, an upper bound. Neighbours are counted within 1.32 times the cation's usual distance to its three nearest anions, and their means are over the cations. The mean bond length averages each kind of bond's median. The formation energy is from the elements' crystals and molecules, whose runs had their own cutoff and k-meshes, with no correction. The electrons' responses are plain r²SCAN's. The spectrum is of independent electrons on a finer mesh, with the empty bands raised by HSE06's shift. Tauc's line is fitted where α is 30,000 to 200,000 per cm, and no gap is given where it ends well below the cells' lowest transitions. The index is at 633 nm, from ε∞ in a finite field, with that spectrum's dispersion.", "check_against_measurements": {"summary": "Against measurements on dense films and bulk glasses of oxides and oxynitrides, this method's mean error, and its root-mean-square error in a change, were: density 1% low and 5% (45 cases); Young's modulus 18% low and 21% (29 cases); index 1% high and 3% (34 cases); dielectric constant κ 3% low and 37% (76 cases); Tauc gap 13% low and 23% (31 cases, and 1 with no value). Over amorphous materials of all sorts, they were 1% high and 2% for 50 bond lengths, and 1% high and 13% for 53 coordination numbers. No formation energy or thermal conductivity was compared.", "properties": {"density": {"bar": "met", "least_change_taken_as_resolved": "12%"}, "Young's modulus": {"bar": "missed, with an error in a change of 21% (23% among films), against a bar of 11% and 64% for predicting no change", "least_change_taken_as_resolved": "26%"}, "refractive index": {"bar": "missed, with an error in a change of 4.1% among films, against a bar of 3.5% and 19% for predicting no change", "least_change_taken_as_resolved": "7%"}, "dielectric constant κ": {"bar": "missed, with an error in a change of 37% (45% among films), against a bar of 15% and 90% for predicting no change", "least_change_taken_as_resolved": "57%"}, "Tauc gap": {"bar": "missed, with an error in a change of 23%, against a bar of 9% and 39% for predicting no change", "least_change_taken_as_resolved": "26%"}, "mean bond length": {"bar": "missed, with an error in a change of 2.7% among films, against a bar of 2% and 22% for predicting no change", "least_change_taken_as_resolved": "4%"}, "mean coordination number": {"bar": "missed, with an error in a change of 13% (15% among films), against a bar of 10% and 69% for predicting no change", "least_change_taken_as_resolved": "17%"}}}, "atoms_in_the_cell": {"Al": 2, "Ge": 11, "La": 2, "O": 66, "Ti": 19}, "density_g_per_cm3": 4.101, "youngs_modulus_gpa": 83.956, "mean_coordination": 5.088, "mean_bond_length_angstrom": 1.908, "formation_energy_ev_per_atom": -2.794, "static_dielectric_constant": 18.144, "refractive_index": 2.093, "tauc_gap_ev": 4.312, "bulk_modulus_gpa": 72.756, "shear_modulus_gpa": 32.101, "electronic_dielectric_constant": 4.184, "hse06_gap_between_levels_at_gamma_ev": 4.276, "failures": [], "structure_from_the_learned_potential": {"cubic_cell_side_angstrom": 10.78, "positions_angstrom": {"Al": [[0.994, 7.889, 10.168], [6.269, 5.811, 4.073]], "Ge": [[4.337, 2.39, 8.435], [9.4, 6.086, 2.554], [9.008, 8.132, 0.328], [0.251, 4.694, 0.141], [8.461, 3.006, 0.475], [3.504, 10.236, 9.453], [3.396, 3.749, 4.546], [1.534, 2.164, 6.58], [2.913, 5.009, 9.904], [3.145, 6.337, 3.605], [1.407, 9.068, 7.399]], "La": [[0.737, 8.735, 3.332], [7.252, 0.359, 8.611]], "O": [[7.658, 9.722, 2.499], [2.593, 5.355, 5.239], [9.548, 9.706, 4.173], [0.536, 0.795, 6.379], [10.766, 5.692, 1.554], [1.393, 6.161, 10.119], [7.509, 7.116, 4.065], [3.523, 10.349, 5.126], [8.508, 4.789, 3.274], [8.735, 8.086, 5.987], [6.46, 1.699, 6.682], [4.848, 2.493, 1.295], [2.666, 7.19, 2.056], [2.093, 2.067, 2.059], [10.113, 6.822, 3.99], [9.904, 0.504, 1.678], [5.131, 8.102, 6.567], [3.843, 10.609, 2.51], [2.321, 10.353, 8.151], [7.685, 4.463, 10.699], [7.551, 10.222, 5.665], [4.789, 6.76, 4.121], [2.516, 8.762, 10.463], [6.243, 0.892, 3.497], [9.027, 1.483, 5.182], [4.246, 2.311, 3.836], [10.201, 3.172, 0.764], [10.015, 4.794, 9.451], [3.733, 3.259, 9.836], [3.056, 5.078, 8.158], [4.749, 8.94, 9.428], [7.266, 8.757, 8.226], [8.261, 1.555, 10.288], [8.148, 4.01, 7.862], [6.322, 6.228, 8.738], [8.351, 7.134, 1.596], [5.648, 3.478, 8.167], [1.863, 3.934, 0.157], [7.724, 2.317, 1.932], [5.901, 4.51, 2.957], [4.104, 6.064, 10.636], [0.551, 3.245, 7.519], [9.592, 4.488, 5.664], [6.241, 0.171, 0.808], [3.149, 4.664, 3.02], [4.823, 0.722, 8.833], [0.239, 8.426, 8.63], [4.772, 4.015, 5.687], [8.393, 9.694, 10.643], [5.781, 9.16, 4.055], [5.161, 8.425, 1.414], [8.884, 6.292, 7.431], [7.151, 3.039, 4.673], [10.505, 2.861, 3.474], [9.306, 10.129, 7.588], [0.506, 9.134, 5.929], [10.717, 8.343, 0.724], [0.52, 5.925, 7.119], [1.203, 0.264, 3.546], [2.615, 7.8, 7.33], [2.062, 2.602, 4.952], [2.98, 0.643, 10.638], [2.618, 7.854, 4.487], [6.992, 5.404, 5.695], [8.833, 7.206, 9.626], [3.121, 2.104, 7.259]], "Ti": [[3.052, 0.764, 3.799], [7.91, 5.373, 9.106], [7.128, 1.143, 5.084], [9.849, 10.578, 5.852], [5.633, 10.056, 2.247], [9.039, 3.327, 4.376], [8.102, 0.233, 1.186], [4.336, 8.659, 5.027], [3.21, 2.254, 0.637], [7.792, 8.975, 4.289], [2.243, 6.065, 6.906], [6.354, 3.704, 6.476], [8.698, 6.297, 5.457], [9.052, 8.227, 7.868], [10.104, 4.558, 7.563], [0.365, 1.562, 2.448], [3.763, 7.669, 0.657], [5.913, 2.75, 2.743], [5.697, 7.857, 8.252]]}}, "structure_relaxed_by_dft": {"cubic_cell_side_angstrom": 10.783, "positions_angstrom": {"Al": [[1.003, 7.889, 10.165], [6.26, 5.811, 4.07]], "Ge": [[4.353, 2.388, 8.433], [9.397, 6.087, 2.554], [9.017, 8.143, 0.323], [0.257, 4.706, 0.141], [8.465, 3.01, 0.477], [3.503, 10.241, 9.461], [3.39, 3.744, 4.544], [1.539, 2.164, 6.594], [2.925, 4.999, 9.903], [3.133, 6.331, 3.592], [1.416, 9.076, 7.396]], "La": [[0.73, 8.742, 3.338], [7.263, 0.352, 8.625]], "O": [[7.666, 9.726, 2.507], [2.584, 5.346, 5.221], [9.548, 9.712, 4.183], [0.529, 0.797, 6.405], [10.773, 5.698, 1.567], [1.399, 6.157, 10.137], [7.503, 7.116, 4.05], [3.51, 10.342, 5.143], [8.506, 4.783, 3.272], [8.702, 8.084, 5.985], [6.448, 1.708, 6.697], [4.844, 2.483, 1.301], [2.674, 7.193, 2.038], [2.1, 2.068, 2.074], [10.097, 6.831, 4.004], [9.905, 0.511, 1.689], [5.157, 8.106, 6.555], [3.838, 10.587, 2.522], [2.318, 10.372, 8.154], [7.688, 4.472, 10.702], [7.551, 10.232, 5.666], [4.779, 6.761, 4.12], [2.529, 8.76, 10.455], [6.248, 0.891, 3.505], [9.02, 1.486, 5.191], [4.247, 2.295, 3.847], [10.205, 3.185, 0.768], [10.019, 4.801, 9.445], [3.754, 3.263, 9.839], [3.056, 5.096, 8.153], [4.763, 8.943, 9.426], [7.267, 8.76, 8.242], [8.263, 1.554, 10.294], [8.151, 4.013, 7.858], [6.333, 6.232, 8.719], [8.356, 7.146, 1.594], [5.655, 3.496, 8.166], [1.867, 3.921, 0.155], [7.726, 2.313, 1.939], [5.898, 4.504, 2.961], [4.12, 6.064, 10.629], [0.559, 3.248, 7.536], [9.595, 4.493, 5.662], [6.239, 0.176, 0.825], [3.152, 4.653, 3.001], [4.83, 0.716, 8.835], [0.245, 8.417, 8.625], [4.778, 4.021, 5.676], [8.398, 9.712, 10.652], [5.778, 9.164, 4.069], [5.179, 8.423, 1.413], [8.904, 6.29, 7.434], [7.146, 3.04, 4.677], [10.506, 2.864, 3.481], [9.304, 10.117, 7.58], [0.496, 9.131, 5.926], [10.729, 8.353, 0.715], [0.53, 5.935, 7.115], [1.201, 0.274, 3.561], [2.635, 7.81, 7.314], [2.048, 2.594, 4.951], [2.98, 0.65, 10.651], [2.6, 7.853, 4.48], [6.999, 5.415, 5.687], [8.835, 7.212, 9.626], [3.142, 2.12, 7.244]], "Ti": [[3.058, 0.753, 3.812], [7.912, 5.369, 9.1], [7.12, 1.15, 5.1], [9.857, 10.582, 5.851], [5.626, 10.039, 2.25], [9.037, 3.324, 4.379], [8.1, 0.236, 1.21], [4.326, 8.652, 5.03], [3.205, 2.267, 0.642], [7.779, 8.978, 4.301], [2.253, 6.075, 6.886], [6.359, 3.718, 6.478], [8.7, 6.3, 5.454], [9.048, 8.22, 7.873], [10.119, 4.57, 7.563], [0.37, 1.567, 2.454], [3.774, 7.667, 0.648], [5.909, 2.741, 2.752], [5.698, 7.859, 8.25]]}}, "run_times": ["melt and quench on the learned potential PET-MAD-S 1.6 (with VASP's single points, to correct its pressure), 6 runs (97 to 102 atoms): 7,145 to 12,545 s each on 4 vCPUs (AMD EPYC).", "r²SCAN+rVV10 relaxation in VASP, 6 runs (97 to 102 atoms): 611 to 2,698 s each on 16 vCPUs (AMD EPYC, Intel Xeon).", "r²SCAN response to a field in VASP, 4 runs (97 to 102 atoms): 2,455 to 3,629 s each on 16 vCPUs (AMD EPYC).", "r²SCAN+rVV10 force constants in VASP, 4 runs (97 to 102 atoms): 1,290 to 2,768 s each on 16 vCPUs (AMD EPYC, Intel Xeon).", "r²SCAN+rVV10 elastic constants in VASP, 6 runs (97 to 102 atoms): 2,533 to 3,428 s each on 16 vCPUs (AMD EPYC, Intel Xeon).", "HSE06 levels in VASP, 4 runs (97 to 102 atoms): 399 to 564 s each on 16 vCPUs (AMD EPYC).", "r²SCAN optical spectrum in VASP, 4 runs (97 to 102 atoms): 1,094 to 1,670 s each on 16 vCPUs (AMD EPYC)."]}